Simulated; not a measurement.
{"formula": "Nb6PdAu", "space_group": "Pm-3", "property": "Bader charges", "method": {"name": "r²SCAN, with Bader's analysis of the density", "program": "our DFT code", "known_error": "In our tests on over 100 crystals, our DFT code's and VASP's mean charges of an element differed by 0.01 e in the median, and by about 0.3 e at most, in perchlorates, where our DFT code's match a calculation with all the electrons."}, "notes": ["A Bader charge is not an oxidation state: in a salt it's usually smaller, and in an alloy it also counts how the atoms share the space.", "Our own script averages the atoms' charges, and gives any maximum of the density on a bond between two like atoms of a non-metal or metalloid to those atoms.", "Electrons between the atoms, as in an electride, count as an atom's unless the density has a maximum there.", "The values leave out spin–orbit coupling."], "structure": {"cell": {"a": 5.196}, "sites": [["Nb", "6f", 0.247, 0, 0.5], ["Pd", "1a", 0, 0, 0], ["Au", "1b", 0.5, 0.5, 0.5]], "relaxed_in": "r²SCAN", "starting_structure": "a calculated one, made by putting other elements into a structure from the Materials Project or the Crystallography Open Database and relaxing it with the learned potential PET-OMat"}, "values": {"mean_charges_e": {"Nb": 0.56, "Pd": -1.54, "Au": -1.82}, "mean_basin_volumes_Å3": {"Nb": 16.2, "Pd": 20.5, "Au": 22.7}}, "ground_state": {"method": "r²SCAN", "program": "our DFT code", "energy_above_hull_meV_per_atom": 18, "magnetic_order": "none"}, "run_times": {"this_property": ["Our DFT code, r²SCAN single point with Bader charges (8 atoms, 686 k-points): 9 s on 4 vCPUs (AMD EPYC)."]}}